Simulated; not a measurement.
{"formula": "ScTe", "space_group": "P6_3/mmc", "property": "dilute substitutional solute", "of": {"solute": "Zn"}, "method": {"name": "r²SCAN+rVV10 supercell, relaxed in a fixed cell and corrected for its strain", "program": "dft", "known_error": "In pure non-magnetic metals, plain r²SCAN missed 22 measured heats of solution by 0.13 eV on average and up to 0.5, 32 changes of volume by 0.6 Å³ and up to 3.8, with transition metals' the worst, and 18 bindings with a vacancy by 0.07 eV and up to 0.2, and all three heats at saturation were 0.3 to 0.7 eV too high; no compound was checked."}, "notes": ["One atom of Zn took the place of one of Te or Sc in a supercell of 48 atoms that repeats every 10.7 Å, and the atoms were relaxed in the fixed cell. Each of two unlike sites was calculated.", "No site between the atoms was calculated. Each relaxation kept its starting symmetry, so a lower form with less would have been missed. Zero-point motion and the entropy of vibrations are left out.", "The values leave out spin–orbit coupling."], "values": {"replaces": "Te", "heat_of_solution_from_its_element_eV": -0.02, "chemical_potential_of_the_replaced_atom_for_that_heat_from_its_element_eV": -2.6, "heat_of_solution_at_saturation_eV": 0.66, "change_of_volume_Å3_per_solute_atom": -4.3}, "structure": {"cell": {"a": 4.116, "c": 6.902}, "sites": [["Sc", "2a", 0, 0, 0], ["Te", "2c", "1/3", "2/3", 0.25]], "relaxed_in": "r²SCAN+rVV10", "starting_structure": "a calculated one from the Materials Project"}, "ground_state": {"method": "r²SCAN+rVV10", "program": "dft", "energy_above_hull_meV_per_atom": 0, "magnetic_order": "none"}, "notes_on_the_results": {"notes": ["Its heat of solution on Te is −0.02 eV, counted from hcp Zn (space group P6_3/mmc). That is for the growth of the host that favours the solute most, with a chemical potential, counted from the element at 0 K, of −2.60 eV for Te, in equilibrium with solid Sc₃Te₂ from Alexandria. It would be 1.60 eV on Sc, in the growth that favours each. So those differences aren't site preferences. In a growth in which the host is poorest in Te, the Zn prefers the site of Te to that of Sc by 1.94 eV. In a growth in which the host is poorest in Sc, the Zn prefers the site of Te to that of Sc by 1.29 eV. At saturation the heat on Te is 0.66 eV, with chemical potentials, counted from the elements at 0 K, of −0.69 eV for Zn and −2.60 eV for Te, in equilibrium with solid ScZn from the Materials Project. The higher that is, the less dissolves.", "Relaxing moves the nearest atoms: 6 Sc by 0.19 Å inwards on average. By the cell's stress and the host's bulk modulus, each atom of Zn would shrink the crystal by 4.3 Å³, or 17% of a mean atom's volume. No moment was put on the solute.", "The remaining notes are on the crystal's structure and ground state.", "Another structure of this formula, a measured one (COD 2018282) in space group P6_3/mmc too but with its atoms arranged differently, lies 17 meV per atom above the crystal."]}, "run_times": {"this_property": ["Choice of a supercell: 3 s on 16 vCPUs (AMD EPYC).", "r²SCAN+rVV10 single point, 7 runs: from 20 s (4 atoms, 1,344 k-points) to 1.7 min (48 atoms, 112 k-points) on 16 vCPUs (AMD EPYC), summing to 5.6 min.", "r²SCAN+rVV10 relaxation in a fixed cell, 4 runs (48 atoms, 3×3×3 k-mesh): from 32 s (4 steps) to 64 s (3 steps) on 16 vCPUs (AMD EPYC), summing to 3.1 min.", "Together these used 2.3 vCPU-hours.", "Its runs, timed or not, include those on the perfect crystal, but not any shared ones behind its elements' energies and its competing phases."]}}